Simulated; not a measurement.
{"formula": "RuCuZn", "space_group": "P4/nmm", "property": "electric field gradients and quadrupole couplings", "method": {"name": "r²SCAN", "program": "dft", "known_error": "In our tests on 74 crystals, 83 quadrupole couplings of various elements lay typically 10% from the measured ones, and within 25% four times in five, though small ones can be far off."}, "notes": ["The gradients are for atoms at rest. Vzz is the tensor's principal value of largest size. A coupling is the size of eQVzz/h, for the isotope's tabulated quadrupole moment Q (Stone, IAEA, INDC(NDS)-0833, 2021)."], "caution": "Some of these results are doubtful; see the notes after them.", "values": {"sites": {"Ru": {"Vzz_1e21_V_per_m2": null}, "Cu": {"Vzz_1e21_V_per_m2": 0.55, "asymmetry": 0.0, "Vzz_axis": "along c", "isotope": "63Cu", "quadrupole_coupling_size_MHz": 2.92, "highest_NQR_line_MHz": 1.46}, "Zn": {"Vzz_1e21_V_per_m2": -0.65, "asymmetry": 0.0, "isotope": "67Zn", "quadrupole_coupling_size_MHz": 1.91, "highest_NQR_line_MHz": 0.572}}}, "structure": {"origin_choice": 2, "cell": {"a": 2.76, "c": 10.115}, "sites": [["Ru", "2c", 0.25, 0.25, 0.0817], ["Cu", "2c", 0.25, 0.25, 0.4237], ["Zn", "2c", 0.25, 0.25, 0.7373]], "relaxed_in": "r²SCAN", "starting_structure": "a calculated one from the Alexandria database"}, "ground_state": {"method": "r²SCAN", "program": "dft", "energy_above_hull_meV_per_atom": 25, "magnetic_order": "none"}, "notes_on_the_results": {"notes": ["In 10²¹ V/m², Vzz comes out as −0.17 (asymmetry 0.00) at Ru. That isn't given as a value, since it changes much with the k-points.", "At Cu, a coarser mesh of k-points changes the gradient by 10%.", "By Löwdin's projections, Cu's d orbitals hold 9.82 electrons, and dxy + dx²−y² − (dxz + dyz)/2 − dz² is 0.00, with z along the axis of Vzz. These counts move charge from anions to cations, so they compare only between sites with like neighbours, and to about 0.03 electron. A positive imbalance makes Vzz more positive, but uneven p orbitals, which aren't counted, often outweigh it.", "At Zn, a coarser mesh of k-points may change the gradient by up to a quarter, or by 0.04 × 10²¹ V/m² where it is small."]}, "run_times": {"this_property": ["r²SCAN single point with electric field gradients (6 atoms, 5,120 k-points): 9 s on 16 vCPUs (AMD EPYC).", "r²SCAN single point with electric field gradients (6 atoms, 2,560 k-points): 27 s on 4 vCPUs (AMD EPYC).", "r²SCAN single point (6 atoms, 1,176 k-points): 21 s on 4 vCPUs (AMD EPYC).", "Together these used 5.6 vCPU-minutes."]}}